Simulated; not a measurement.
{"formula": "HfNi3Ga2", "space_group": "P6_3/mmc", "property": "electric field gradients and quadrupole couplings", "method": {"name": "r²SCAN", "program": "our DFT code", "known_error": "In our tests on 74 crystals, 83 quadrupole couplings of various elements lay typically 10% from the measured ones, and within 25% four times in five, though small ones can be far off."}, "notes": ["The gradients are for atoms at rest. Vzz is the tensor's principal value of largest size. A coupling is the size of eQVzz/h, for the isotope's tabulated quadrupole moment Q (Stone, IAEA, INDC(NDS)-0833, 2021). A site's number counts its element's sites in the structure's order.", "Spin–orbit coupling is left out, which can move the gradients at and beside Hf. In our tests it moved some heavy elements' by next to nothing, and Bi's in Bi₂Se₃ by over half."], "caution": "Some of these results are doubtful; see the notes after them.", "values": {"sites": {"Hf": {"Vzz_1e21_V_per_m2": -13.0, "asymmetry": 0.0, "isotope": "177Hf", "quadrupole_coupling_size_MHz": 1056, "highest_NQR_line_MHz": 226}, "Ni1": {"Vzz_1e21_V_per_m2": null}, "Ni2": {"Vzz_1e21_V_per_m2": -2.62, "asymmetry": 0.0, "isotope": "61Ni", "quadrupole_coupling_size_MHz": 10.3, "highest_NQR_line_MHz": 5.13}, "Ga": {"Vzz_1e21_V_per_m2": 5.14, "asymmetry": 0.0, "Vzz_axis": "along c (towards a neighbouring Ni)", "isotope": "69Ga", "quadrupole_coupling_size_MHz": 21.2, "highest_NQR_line_MHz": 10.6}}}, "structure": {"cell": {"a": 4.036, "c": 11.372}, "sites": [["Hf", "2b", 0, 0, 0.25], ["Ni", "2a", 0, 0, 0], ["Ni", "4f", "1/3", "2/3", 0.1345], ["Ga", "4f", "1/3", "2/3", 0.5827]], "relaxed_in": "r²SCAN", "starting_structure": "a guess, made by putting other elements into another crystal's structure, and relaxing or resizing it with learned potentials"}, "ground_state": {"method": "r²SCAN", "program": "our DFT code", "energy_above_hull_meV_per_atom": 9, "magnetic_order": "none"}, "notes_on_the_results": {"notes": ["In 10²¹ V/m², Vzz comes out as +0.04 (asymmetry 0.00) at Ni1. That isn't given as a value, since it changes much with the k-points.", "By Löwdin's projections, Ga's p orbital along the axis of Vzz holds 0.81 electrons, and the two across it 0.91 each on average. These counts move charge from anions to cations, so they compare only between sites with like neighbours, and to about 0.03 electron. In our tests an imbalance of under 0.2 electron followed the gradient poorly.", "The gradient at Ni2 is less sure than the known error says. In our repeats of gradients over 0.3 × 10²¹ V/m² that passed our other checks, our DFT code's and VASP's sizes differed by over a quarter at 17 of 48 sites of Ni and 12 of 44 of Ir, against 4% of all others.", "At Hf and Ni2, a coarser mesh of k-points may change the gradient by up to a quarter, or by 0.04 × 10²¹ V/m² where it is small."]}, "run_times": {"this_property": ["Our DFT code, r²SCAN single point with electric field gradients (12 atoms, 1,536 k-points): 19 s on 16 vCPUs (AMD EPYC).", "Our DFT code, r²SCAN single point with electric field gradients (12 atoms, 720 k-points): 26 s on 4 vCPUs (AMD EPYC).", "Our DFT code, r²SCAN single point (12 atoms, 720 k-points): 31 s on 4 vCPUs (AMD EPYC).", "Together these used 8.9 vCPU-minutes."]}}